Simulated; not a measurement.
{"material": "amorphous Ge₃₄Te₄₂Se₂₄", "nominal_atomic_percent": {"Ge": 34.0, "Se": 24.0, "Te": 42.0}, "how_its_cells_were_made": "A learned potential (a NEP) cooled 6 melts of about 100 atoms (starting temperature 1200 K) at 0.7 K/ps, under 0.3 GPa, and another, PET-MAD, annealed them. VASP, in r²SCAN+rVV10 without spin, then relaxed each glass's atoms and volume at 0 K. The melts were cooled under a load, which was chosen to bring six trial glasses near their measured densities. So fast a quench leaves more disorder than a real glass has, and the composition may really crystallise or unmix.", "cell": "Number 5 of 6. One cell's values scatter about the glass's.", "atoms_in_the_cell": {"Ge": 34, "Se": 24, "Te": 42}, "structure": {"method": "A learned potential's quench, last relaxed in r²SCAN+rVV10 by our DFT code.", "cubic_cell_side_angstrom": 14.791, "positions_angstrom": {"Ge": [[5.0, 1.51, 14.06], [13.67, 13.85, 10.81], [9.46, 3.44, 2.23], [11.81, 11.19, 12.15], [8.12, 0.22, 5.4], [0.81, 3.68, 2.58], [10.07, 7.95, 2.73], [10.26, 2.32, 7.66], [12.78, 10.04, 0.95], [1.01, 5.2, 10.73], [4.52, 0.75, 7.38], [1.04, 11.66, 13.19], [0.26, 5.34, 14.21], [0.28, 9.77, 3.85], [8.15, 10.45, 5.43], [7.09, 9.72, 1.64], [12.48, 3.6, 4.61], [8.96, 1.32, 14.24], [6.32, 12.23, 7.87], [14.36, 12.13, 3.89], [2.78, 8.18, 5.38], [10.3, 1.12, 2.67], [9.29, 13.68, 7.13], [7.37, 8.06, 5.46], [5.55, 7.25, 6.95], [8.55, 5.18, 7.99], [12.48, 6.54, 11.97], [5.83, 12.78, 12.91], [6.67, 6.06, 1.95], [4.59, 11.66, 0.01], [8.42, 12.96, 12.78], [0.55, 11.95, 7.38], [3.04, 3.44, 8.52], [14.51, 2.04, 9.15]], "Se": [[7.69, 13.91, 8.87], [14.29, 13.48, 13.1], [0.91, 5.89, 1.62], [6.49, 12.16, 5.45], [4.22, 9.23, 6.99], [11.38, 4.78, 2.83], [1.61, 6.52, 12.61], [9.16, 3.32, 9.51], [12.29, 12.18, 9.86], [13.43, 4.91, 10.54], [10.96, 0.43, 0.46], [9.05, 10.32, 3.15], [10.01, 11.42, 6.66], [5.98, 8.0, 3.36], [13.35, 12.34, 6.01], [8.93, 14.12, 3.33], [11.12, 0.13, 8.06], [9.24, 3.66, 14.62], [2.35, 12.42, 0.26], [9.04, 0.41, 12.04], [14.77, 4.25, 4.76], [12.81, 6.21, 14.27], [8.6, 6.86, 0.93], [8.87, 2.47, 5.73]], "Te": [[7.11, 3.89, 3.28], [14.71, 9.41, 14.06], [9.49, 6.73, 5.1], [9.92, 6.36, 11.9], [3.84, 5.73, 5.54], [3.15, 0.75, 1.02], [13.22, 8.91, 11.03], [7.56, 9.51, 12.66], [2.19, 1.77, 6.71], [0.77, 14.33, 9.12], [5.58, 2.85, 8.58], [4.03, 13.17, 8.65], [2.06, 11.0, 10.97], [1.24, 14.06, 3.62], [12.44, 1.04, 4.15], [4.46, 9.19, 13.97], [10.45, 9.59, 14.6], [0.6, 2.83, 13.84], [6.24, 6.19, 9.24], [9.25, 11.1, 11.03], [9.97, 12.4, 0.09], [4.49, 5.65, 0.5], [5.09, 10.47, 11.44], [5.54, 0.52, 4.98], [1.93, 2.73, 10.83], [13.0, 8.46, 2.98], [2.55, 12.8, 5.71], [2.12, 5.88, 8.45], [5.37, 4.03, 13.28], [4.65, 0.09, 11.85], [13.98, 2.11, 1.32], [5.6, 11.87, 2.35], [12.14, 8.15, 8.54], [6.88, 0.33, 0.66], [2.67, 9.24, 3.0], [11.99, 4.18, 7.1], [0.35, 8.71, 6.23], [6.85, 9.91, 8.71], [3.19, 2.63, 3.01], [9.55, 7.51, 9.38], [12.87, 12.51, 1.77], [12.68, 1.41, 11.04]]}}, "density": {"method": "The volume that VASP's r²SCAN+rVV10 gave after the learned potential's quench.", "known_error": "It was about 4% under the measured density in 32 chalcogenide glasses and films.", "g_per_cm3": 4.99}, "thermal_conductivity": {"method": "Calculated by the harmonic theory of Allen and Feldman, in r²SCAN+rVV10 without spin, by our plane-wave PAW DFT code. That relaxed the cell's atoms again at its volume, to 0.003 eV/Å, and found its force constants by perturbation theory, at 300 eV and Γ. They were interpolated to 4×4×4 wavevectors, with the long-ranged forces of the Born charges. A mode's diffusivity sums its couplings to the others by the heat flux, and we gave that sum's delta function a Gaussian's standard deviation of 0.33 meV, which is four spacings of the lower half of the modes. The modes have Bose–Einstein statistics, and the structure is frozen at every temperature. Anharmonicity, the long free paths of sound waves, any electrons' heat and a film's interfaces are left out.", "known_error": "It usually reads low, and it failed its check on changes. For about 35 chalcogenide glasses and films at room temperature, it gave a median of about 0.75 of the measured value, and 0.6 to 1.15 for eight in ten. Most bulk selenides read about 0.7, as did Ge₂Sb₂Te₅, the best-measured film, while one laboratory's films and two Te-rich glasses mostly read high. It followed the changes among bulk Ge–Ga–Se glasses, but among like tellurides it did worse than assuming none. Other temperatures are unchecked, and many such glasses soften or crystallise below 600 K.", "at_300_k_w_per_m_k": 0.129, "along_x_y_and_z_at_300_k_w_per_m_k": [0.141, 0.127, 0.117], "by_temperature_w_per_m_k": {"100 K": 0.119, "150 K": 0.125, "200 K": 0.127, "250 K": 0.128, "300 K": 0.129, "400 K": 0.129, "500 K": 0.13, "600 K": 0.13}}, "dielectric_response": {"method": "Perturbation theory in r²SCAN+rVV10 by our DFT code, on one shifted k-point, with the ions' part from the harmonic modes at Γ. One soft mode can dominate that part in a cell.", "known_error": "These weren't checked against measurements, and defect levels in a quenched cell's gap can inflate them. In 99 chalcogenide cells the electronic constant was a median 6% above that of a method in VASP, and the static one 9%. In this cell, the program warned that the k-points may be too few for this response.", "electronic_dielectric_constant": 11.8, "static_dielectric_constant": 19.0, "mean_born_charges_e": {"Ge": 2.15, "Se": -1.63, "Te": -0.81}}, "run_times": ["r²SCAN+rVV10 relaxation, perturbation theory with a field and Allen–Feldman sums in our DFT code (100 atoms): 1,265 s on 16 vCPUs (AMD EPYC)."]}